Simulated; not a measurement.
{"formula": "Ba3SnS5", "space_group": "I4/mcm", "property": "electric field gradients and quadrupole couplings", "method": {"name": "r²SCAN+rVV10", "program": "dft", "known_error": "In our tests on 74 crystals, 83 quadrupole couplings of various elements lay typically 10% from the measured ones, and within 25% four times in five, though small ones can be far off."}, "notes": ["The gradients are for atoms at rest. Vzz is the tensor's principal value of largest size. A coupling is the size of eQVzz/h, for the isotope's tabulated quadrupole moment Q (Stone, IAEA, INDC(NDS)-0833, 2021). A site's number counts its element's sites in the structure's order.", "Spin–orbit coupling is left out, which can move the gradients at and beside Sn. In our tests it moved some heavy elements' by next to nothing, and Bi's in Bi₂Se₃ by over half.", "The remaining notes are on the crystal's structure and ground state.", "The gap in r²SCAN+rVV10 is typically 20 to 30% too narrow, by our tests."], "structure": {"cell": {"a": 8.392, "c": 14.447}, "sites": [["Ba", "4a", 0, 0, 0.25], ["Ba", "8h", 0.1612, 0.6612, 0], ["Sn", "4b", 0, 0.5, 0.25], ["S", "4c", 0, 0, 0], ["S", "16l", 0.1548, 0.6548, 0.3527]], "relaxed_in": "r²SCAN+rVV10", "starting_structure": "a calculated one from the Materials Project"}, "values": {"sites": {"Ba1": {"Vzz_1e21_V_per_m2": -3.3, "asymmetry": 0.0, "isotope": "137Ba", "quadrupole_coupling_size_MHz": 18.8, "highest_NQR_line_MHz": 9.41}, "Ba2": {"Vzz_1e21_V_per_m2": -13.4, "asymmetry": 0.17, "isotope": "137Ba", "quadrupole_coupling_size_MHz": 76.6, "highest_NQR_line_MHz": 38.5}, "Sn": {"Vzz_1e21_V_per_m2": -3.54, "asymmetry": 0.0}, "S1": {"Vzz_1e21_V_per_m2": 2.03, "asymmetry": 0.0, "Vzz_axis": "along c", "isotope": "33S", "quadrupole_coupling_size_MHz": 3.41, "highest_NQR_line_MHz": 1.71}, "S2": {"Vzz_1e21_V_per_m2": 11.9, "asymmetry": 0.07, "Vzz_axis": "towards a neighbouring Sn", "isotope": "33S", "quadrupole_coupling_size_MHz": 20.0, "highest_NQR_line_MHz": 9.99}}}, "ground_state": {"method": "r²SCAN+rVV10", "program": "dft", "energy_above_hull_meV_per_atom": 22, "magnetic_order": "none"}, "notes_on_the_results": {"notes": ["By Löwdin's projections, S1's p orbital along the axis of Vzz holds 1.63 electrons, and the two across it 1.62 each on average; S2's p orbital along the axis of Vzz holds 1.35 electrons, and the two across it 1.69 each on average. These counts move charge from anions to cations, so they compare only between sites with like neighbours, and to about 0.03 electron. In our tests such counts followed large changes of a gradient, but not always those of about 10%."]}, "run_times": {"this_property": ["r²SCAN+rVV10 single point with electric field gradients (18 atoms, 75 k-points): 19 s on 4 vCPUs (AMD EPYC).", "r²SCAN+rVV10 single point (18 atoms, 75 k-points): 24 s on 4 vCPUs (AMD EPYC).", "Together these used 2.9 vCPU-minutes."]}}